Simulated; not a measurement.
{"formula": "PtS2", "space_group": "P-3m1", "property": "orbital make-up of the electronic states", "method": {"name": "r²SCAN+rVV10, with Löwdin's projections of the states", "program": "our DFT code", "known_error": "In our tests on 61 crystals, our DFT code and VASP agreed within 0.05 eV on a centre and 1 point on a share nine times in ten, but another choice of orbitals often changes a share by 10 to 60% of itself, and typically moves a centre by 0.1 eV, or by 0.3 for an early metal's d and 0.7 for a metal's p."}, "notes": ["Our DFT code projects the states on free atoms' orbitals, made orthogonal by Löwdin's method, and our own script averages over energy, so counts and shares are approximate.", "A shell's centre is the mean energy of the middle 80% of its filled states, over all its element's atoms, and its marks are the means around their 10% and 90% points. Its count includes its share of the bonds, so a formally empty shell has one too.", "Energies are from the valence-band top, and states are counted down to −12 eV, or −17 for S 3p. A shell may have gaps between its marks, so its centre is a mean and needn't be a level. Weight in a distant band can pull a mark far out, and the centre too.", "The shares of the highest filled and the lowest empty state are means over any states that are degenerate with them. Those within 0.3 eV can differ, since a flatter band nearby can outweigh that state.", "The rest of the states lies in shells that aren't named, such as most elements' outer s, or in no orbital, as between the atoms. Most metals' empty p shells aren't projected on, so their neighbours' counts and shares take in part of that weight.", "These states are calculated without spin–orbit coupling, which would split Pt 5d."], "caution": "The crystal's structure or ground state is in some doubt; see the notes after the results.", "structure": {"cell": {"a": 3.552, "c": 5.127}, "sites": [["Pt", "1a", 0, 0, 0], ["S", "2d", "1/3", "2/3", 0.2391]], "relaxed_in": "r²SCAN+rVV10", "starting_structure": "a measured one from the Crystallography Open Database"}, "values": {"filled_shells": {"Pt 5d": {"electrons_per_atom": 8.2, "centre_eV": -4.35, "lower_mark_eV": -6.6, "upper_mark_eV": -1.9}, "S 3p": {"electrons_per_atom": 4.4, "centre_eV": -3.78, "lower_mark_eV": -6.7, "upper_mark_eV": -1.1}}, "shares_within_0.3_eV_of_the_valence_band_top_percent": {"S 3p": 84, "Pt 5d": 12, "the rest": 4}, "shares_within_0.3_eV_of_the_conduction_band_bottom_percent": {"S 3p": 50, "Pt 5d": 39, "the rest": 11}, "shares_of_the_highest_filled_state_percent": {"S 3p": 89, "Pt 5d": 9, "the rest": 2}, "shares_of_the_lowest_empty_state_percent": {"Pt 5d": 43, "S 3p": 43, "the rest": 13}}, "ground_state": {"method": "r²SCAN+rVV10", "program": "our DFT code", "energy_above_hull_meV_per_atom": 0, "magnetic_order": "none"}, "notes_on_the_results": {"notes": ["The remaining notes are on the crystal's structure and ground state.", "At its size, the gap in r²SCAN+rVV10 is typically 20 to 40% too narrow, by our tests, and can be under half the real one."]}, "run_times": {"this_property": ["Our DFT code, r²SCAN+rVV10 single point with density of states (3 atoms, 600 k-points, 3,564-point k-mesh for the density of states): 12 s on 4 vCPUs (Intel Xeon)."]}}